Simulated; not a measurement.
{"formula": "Ba2InO", "space_group": "Cmcm", "property": "plasma frequency and Fermi velocity", "method": {"name": "r²SCAN+rVV10", "program": "The DFT code and BoltzTraP2 26.3.1", "known_error": "In our tests on 28 metals, its plasma frequencies missed the measured ones by 13% in the median and were mostly too high, most of all in the magnets Fe and FeSn, at 1.7 and 2.6 times the measured."}, "notes": ["BoltzTraP2 interpolated the bands from 429 irreducible k-points. The sums over the Fermi surface are at 300 K, without spin–orbit coupling. The plasma frequency is Drude's, unscreened. All electrons are taken to have one mean free path λ, which isn't calculated. Correlations that make electrons heavier are left out."], "structure": {"cell": {"a": 4.02, "b": 21.277, "c": 5.376}, "sites": [["Ba", "4c", 0, 0.1053, 0.25], ["Ba", "4c", 0, 0.2891, 0.25], ["In", "4c", 0, 0.4596, 0.25], ["O", "4c", 0, 0.7093, 0.25]], "relaxed_in": "r²SCAN+rVV10", "starting_structure": "a calculated one from the Alexandria database"}, "values": {"plasma_frequency_eV": 2.52, "rms_fermi_velocity_1e5_m_per_s": 4.69, "resistivity_times_mean_free_path_1e-16_ohm_m2": 41.4, "lowest_plasma_frequency_eV": 0.85, "highest_plasma_frequency_eV": 4.01, "resistivity_times_mean_free_path_along_best_axis_1e-16_ohm_m2": 17.9, "resistivity_times_mean_free_path_along_worst_axis_1e-16_ohm_m2": 236}, "ground_state": {"method": "r²SCAN+rVV10", "program": "dft", "energy_above_hull_meV_per_atom": 96, "magnetic_order": "none"}, "notes_on_the_results": {"notes": ["The plasma frequency is 4.01 eV along a, 1.52 along c and 0.85 along b, with a root mean square of 2.52. On their own k-mesh, these sums have 0.32 states per eV and atom at the Fermi level.", "The resistivity times λ is 17.9 × 10⁻¹⁶ Ω m² along a, 80.7 along c and 236 along b, with a harmonic mean of 41.4."]}, "run_times": {"this_property": ["r²SCAN+rVV10 single point with band energies, 5 runs (8 atoms, 200 k-points): from 10 s (bands at 79 k-points) to 21 s (bands at 429 k-points) on 16 vCPUs (AMD EPYC), summing to 75 s.", "BoltzTraP2, band interpolation and Boltzmann transport, 3 runs (8 atoms, 4 bands): from 3 s (79 irreducible k-points) to 4 s (429 irreducible k-points) on 4 vCPUs (AMD EPYC), summing to 10 s.", "Together these used 21 vCPU-minutes."]}}